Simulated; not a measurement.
{"formula": "CsLiRe2O8", "space_group": "P-3m1", "property": "Bader charges", "method": {"name": "r²SCAN, with Bader's analysis of the density", "program": "our DFT code", "known_error": "In our tests on over 100 crystals, our DFT code's and VASP's mean charges of an element differed by 0.01 e in the median, and by about 0.3 e at most, in perchlorates, where our DFT code's match a calculation with all the electrons."}, "notes": ["A Bader charge is not an oxidation state: in a salt it's usually smaller, and in an alloy it also counts how the atoms share the space.", "Our own script averages the atoms' charges, and gives any maximum of the density on a bond between two like atoms of a non-metal or metalloid to those atoms.", "The values leave out spin–orbit coupling.", "The remaining notes are on the crystal's structure and ground state.", "The gap in r²SCAN is typically 20 to 30% too narrow, by our tests."], "structure": {"cell": {"a": 5.807, "c": 7.869}, "sites": [["Cs", "1a", 0, 0, 0], ["Li", "1b", 0, 0, 0.5], ["Re", "2d", "1/3", "2/3", 0.2734], ["O", "2d", "1/3", "2/3", 0.0534], ["O", "6i", 0.1704, 0.8296, 0.3425]], "relaxed_in": "r²SCAN", "starting_structure": "a calculated one from the Alexandria database"}, "values": {"mean_charges_e": {"Cs": 0.92, "Li": 0.93, "Re": 2.92, "O": -0.96}, "mean_basin_volumes_Å3": {"Cs": 34.7, "Li": 3.1, "Re": 12.4, "O": 18.8}}, "ground_state": {"method": "r²SCAN", "program": "our DFT code", "energy_above_hull_meV_per_atom": 12, "magnetic_order": "none"}, "notes_on_the_results": {"notes": ["The basins leave out 7% of the cell, where the density is under 0.001 electrons per bohr³."]}, "run_times": {"this_property": ["Our DFT code, r²SCAN single point with Bader charges (12 atoms, 240 k-points): 24 s on 4 vCPUs (Intel Xeon)."]}}